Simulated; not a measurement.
{"formula": "Yb3SbBr3", "space_group": "Pm-3m", "property": "Mössbauer parameters", "of": {"nucleus": "121Sb"}, "method": {"name": "r²SCAN+rVV10", "program": "dft", "known_error": "In our tests its isomer shifts missed 16 measured ones by 0.5 mm/s on average, and its quadrupole couplings missed 83 measured ones of various elements, three of them Sb's, by 10% in the median."}, "notes": ["The parameters are for atoms at rest. Velocities are for the γ ray of 37.13 keV.", "The isomer shift is against InSb, from the density at the nucleus by a straight line that is fitted to the measured shifts of 16 sites. In our tests that line put InSb itself at +0.47 mm/s, and not at zero. How well it ranks similar crystals hasn't been tested.", "The values leave out spin–orbit coupling.", "The remaining notes are on the crystal's structure and ground state.", "r²SCAN binds trivalent Yb too weakly, by about 0.6 eV for each Yb atom beyond its usual error, and divalent YbCl₂ by 0.4, in our tests against measurement."], "caution": "The crystal's structure or ground state is in some doubt; see the notes after the results.", "values": {"sites": {"Sb": {"isomer_shift_mm_per_s": 1.9, "quadrupole_coupling_mm_per_s": 0}}}, "structure": {"cell": {"a": 5.984}, "sites": [["Yb", "3c", 0, 0.5, 0.5], ["Sb", "1b", 0.5, 0.5, 0.5], ["Br", "3d", 0.5, 0, 0]], "relaxed_in": "r²SCAN+rVV10", "starting_structure": "a calculated one from the Open Quantum Materials Database"}, "ground_state": {"method": "r²SCAN+rVV10", "program": "dft", "energy_above_hull_meV_per_atom": 17, "magnetic_order": "none"}, "notes_on_the_results": {"notes": ["By Löwdin's projections, Sb's valence shell holds 1.33 s and 3.96 p electrons. These counts move charge from anions to cations, so they compare only between sites with like neighbours, and to about 0.03 electron. In a few test crystals an s electron was worth about −19 mm/s of shift, and a p electron +1.", "The remaining notes are on the crystal's structure and ground state.", "r²SCAN puts ytterbium's filled 4f states too high, which often closes a gap. In that functional the crystal's electrons nearly fill whole bands, so the real one may well be a semiconductor.", "Spin–orbit coupling takes the ground state's density of states at the Fermi level from 0.09 to 5.19 per eV per atom. So large a change may come from a sharp peak, and is then unreliable."]}, "run_times": {"this_property": ["r²SCAN+rVV10 single point with electric field gradients (7 atoms, 2,048 k-points): 9 s on 16 vCPUs (Intel Xeon).", "r²SCAN+rVV10 single point with electric field gradients (7 atoms, 864 k-points): 22 s on 4 vCPUs (Intel Xeon).", "r²SCAN+rVV10 single point (7 atoms, 500 k-points): 21 s on 4 vCPUs (Intel Xeon).", "Together these used 5.3 vCPU-minutes."]}}